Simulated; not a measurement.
{"fragment": "Mo(NH2)(PF3)4", "formula": "MoP4H2NF12", "face": "β-Mo₂N(001)", "about": "Part of a network of reactions for the thermal atomic layer deposition of Mo2N on itself. The slab was cut from the crystal at rev-vdW-DF2's lattice (a = 4.244, c = 7.987 Å), and is 10.3 Å thick, with its lowest 67% of atoms held and Mo and N outermost. In rev-vdW-DF2 it had the lowest surface energy of 12 endings with the film's own formula, of 8 low-index faces that aren't polar, each in its smallest cell. In rev-vdW-DF2's tests of this slab with Cl, CO and an adatom, a finer k-mesh than the energies' moved an energy of adsorption by up to 0.03 eV (1.3%), a wider cell (where the site was the same) by 0.01 eV (0.4%), and more held layers by 0.01 eV (0.6%), where the percentages are of those energies' mean size. In rev-vdW-DF2 3.5% of the bulk crystal's phonon modes are imaginary, down to 125i cm⁻¹, so it may distort, though this slab didn't. By that functional's static energies this ending would take up more N wherever the film is stable, so a lone fragment here binds to a face that would probably be partly covered. Vibrations are taken on a rigid slab, so by the reduced mass the stretch of a bond to one of its N, other than H's, can be a quarter or more too low. The film is taken to be this form of the crystal, though it may grow in another, or be amorphous.", "method": "Plane-wave PAW DFT. rev-vdW-DF2 made the structures and vibrations, from starts that learned potentials proposed, and r²SCAN+rVV10, optB88-vdW and RPBE are single points on those structures. optB88-vdW is close kin to rev-vdW-DF2, so their agreement shows little, and RPBE has no dispersion, so it binds large fragments too weakly. A star marks what is adsorbed. Each fragment is alone in its cell on a clean face, where a film that grows is crowded and rough. Energies are electronic, with no zero-point energy unless they say so. The slab is Mo108N54, with its lowest 108 atoms held, in a cell of 1.62 nm² by 30 Å, with a dipole correction. Its k-mesh is 2×2 shifted for structures and 2×2 shifted for energies, which are extrapolated from a Gaussian smearing of 0.2 eV. Each energy had a search for lower electronic states. rev-vdW-DF2's also tested for a magnet, and the other methods have spin only where it found one. Free molecules and solids were relaxed in rev-vdW-DF2 too, in cells and meshes of their own, and each method has one cutoff for them and the slab. Atoms count as bonded within 1.22 times the sum of their covalent radii plus 0.1 Å, and hollows of different stacking aren't told apart. Wavenumbers are with the slab held still, so by the reduced mass the stretch of a bond to one of its atoms is too low, by up to about half where that atom is much the lighter.", "search": "The learned potential PET-MAD relaxed 112 starts, which were made by docking it at random sites. It then tried 96 changes to the lowest. Another learned potential relaxed 144 more starts. DFT relaxed 5 of the proposed structures.", "known_errors": ["Against 9 binding energies of H, O and small molecules on Ru, Rh and Ir, derived from measurements, the mean absolute error was 0.33 eV (29% of the mean size) in rev-vdW-DF2, 0.49 (43%) in r²SCAN+rVV10, 0.33 (29%) in optB88-vdW and 0.29 (25%) in RPBE. In rev-vdW-DF2, all of them were too strong. RPBE's error is mostly that of NH₃ and two alkanes, which it binds too weakly or not at all. In rev-vdW-DF2, 7 differences between them of over 0.2 eV (0.61 on average) were 25% off, and 100% had the right sign. So rev-vdW-DF2 missed our pass mark (0.2 eV and 25%, with differences under 50% off and 85% right in sign). Trends between faces are barely tested. No measured case had a halogen, a precursor or a large ligand, or was on Mo or a compound.", "In all 26 whole reactions that were checked against tabulated enthalpies (of metal halides, carbonyls and RuO₄), all four methods put the way from the gaseous precursor to the film too far uphill, by a mean 1.6 to 1.9 eV a molecule (47% to 57% of the mean size). Their spread doesn't show this error, and how it's shared among the steps is unknown.", "A random 75 early fragments were searched again, about three times as hard and from another seed. In rev-vdW-DF2 that found a state over 0.1 eV lower (3% of a mean formation energy) in 6 of them, by at most 0.8 eV. The larger ones among them had had about 50 to 65 starts on PET-MAD, where later ones have 112."], "first_starts_that_became_something_else_on_PET-MAD": {"Mo(NH2)(PF2)(PF3)3* + F*": 14, "Mo(NH2)(PF2)2(PF3)2* + 2 F*": 11, "Mo(NH2)(PF2)(PF)(PF3)2* + 3 F*": 5, "Mo(NH2)(PF)(PF3)3* + 2 F*": 4, "others": 61}, "formation_energy_eV": {"reaction": "Mo(solid) + 12 HF(g) + 4 PH3(g) + NH3(g) → Mo(NH2)(PF3)4* + 12.5 H2(g)", "rev-vdW-DF2": -10.95, "r²SCAN+rVV10": -12.51, "optB88-vdW": -11.74, "RPBE": -5.85, "range": "6.66 eV, 65% of their mean size (1.56 eV without RPBE)", "signs": "agree"}, "in_rev-vdW-DF2": {"bonded": "Mo to 4 Mo and 1 N; P to 1 Mo (×2); F to 1 Mo (×3); P to 2 Mo; N to 1 Mo", "bonds_to_the_slab_Å": {"Mo1–N(s)": [2.14], "Mo1–Mo(s)": [2.94, 3.02, 3.13, 3.37], "P3–Mo(s)": [3.03], "F4–Mo(s)": [2.35], "F6–Mo(s)": [2.31], "P7–Mo(s)": [2.95], "F14–Mo(s)": [2.22], "P15–Mo(s)": [2.29, 3.12], "N18–Mo(s)": [2.16]}, "own_bonds_Å": {"Mo1–P3": 2.28, "F2–P3": 1.6, "P3–F4": 1.72, "P3–F5": 1.59, "Mo1–P7": 2.31, "F6–P7": 1.73, "P7–F8": 1.61, "P7–F9": 1.6, "Mo1–P11": 2.39, "F10–P11": 1.57, "P11–F12": 1.58, "P11–F13": 1.58, "Mo1–P15": 3.09, "F14–P15": 1.79, "P15–F16": 1.59, "P15–F17": 1.61, "Mo1–N18": 2.23}, "bader_charge_e": -1.31, "bader_charges_e": {"Mo1": 0.86, "F2": -0.8, "P3": 1.87, "F4": -0.8, "F5": -0.79, "F6": -0.79, "P7": 1.84, "F8": -0.79, "F9": -0.81, "F10": -0.78, "P11": 2.28, "F12": -0.79, "F13": -0.78, "F14": -0.76, "P15": 1.75, "F16": -0.79, "F17": -0.81, "N18": -1.16}, "work_function_eV": {"clean": 4.16, "with_it": 4.93}, "d_band_centre_of_the_bonded_atoms_when_clean_eV": -0.3, "largest_move_of_a_slab_atom_Å": 0.21, "wavenumbers_cm-1": "34 46 49 53 69 80 88 99 106 112 116 121 129 139 159 185 194 200 204 210 216 221 224 225 254 276 294 308 316 333 339 350 356 374 380 389 392 424 451 457 474 484 493 500 512 581 738 743 747 751 778 786 796 804 837 860 872 1505 3355 3430", "structure_Å": "Mo1 0.00 0.00 1.97; F2 -3.24 0.52 2.98; P3 -2.12 -0.57 2.61; F4 -3.24 -1.64 1.88; F5 -2.30 -1.42 3.95; F6 1.98 -3.11 1.94; P7 0.66 -2.14 2.51; F8 1.28 -2.32 3.98; F9 -0.33 -3.40 2.66; F10 -0.45 -0.35 5.41; P11 0.30 0.47 4.29; F12 -0.17 1.92 4.72; F13 1.70 0.48 5.02; F14 4.34 2.18 1.86; P15 2.85 1.19 2.03; F16 3.59 0.30 3.12; F17 2.33 2.35 3.01; N18 -0.26 2.21 1.82; H19 -1.21 2.51 2.07; H20 0.37 2.75 2.42; Mo(s) 0.12 2.50 -0.29; Mo(s) 0.16 -1.77 -0.38; N(s) 0.13 0.32 -0.15; Mo(s) 2.31 0.49 -0.08; Mo(s) -2.00 0.38 -0.26; Mo(s) -4.03 -1.76 -0.33; Mo(s) 2.28 -3.81 -0.24; Mo(s) 4.42 2.48 -0.34"}, "doubts": ["Some of these results are doubtful; see the notes after them."], "notes_on_the_results": {"doubts": ["In DFT 3 of its 5 starts didn't stay whole, and the lowest of those became Mo(NH2)(PF2)2(PF3)2* + 2 F*, so this minimum may be a high and short-lived one, whose energy is no guide to how strongly the face binds it."]}, "run_times": ["a search for a fragment's poses with the learned potential PET-MAD (182 atoms): 3,117 s on 16 vCPUs (AMD EPYC).", "relaxations with a learned potential, and not DFT (182 atoms): 42 s on one shared H100.", "rev-vdW-DF2 relaxation of a slab, 6 runs (162 to 182 atoms): 446 to 2,035 s each on 16 vCPUs (AMD EPYC, Intel Xeon).", "rev-vdW-DF2 single point on a slab, with a search for lower electronic states, 3 runs (162 to 182 atoms): 199 to 1,542 s each on 16 vCPUs (AMD EPYC, Intel Xeon).", "r²SCAN+rVV10 single point on a slab, with a search for lower electronic states, 2 runs (162 to 182 atoms): 481 to 519 s each on 16 vCPUs (AMD EPYC, Intel Xeon).", "optB88-vdW single point on a slab, with a search for lower electronic states, 2 runs (162 to 182 atoms): 121 to 225 s each on 16 vCPUs (AMD EPYC, Intel Xeon).", "RPBE single point on a slab, with a search for lower electronic states, 2 runs (162 to 182 atoms): 101 to 358 s each on 16 vCPUs (Intel Xeon).", "rev-vdW-DF2 force constants of an adsorbate by finite differences in the DFT code, 4 runs (182 atoms): 1,499 to 4,472 s each on 16 vCPUs (AMD EPYC, Intel Xeon)."]}